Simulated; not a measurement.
{"material": "amorphous Si₆₂Al₂₀B₁₂P₆ oxide", "nominal_atomic_percent": {"Al": 6.97, "B": 4.18, "O": 65.16, "P": 2.09, "Si": 21.6}, "how_its_cells_were_made": "The learned potential PET-MAD-S 1.6 cooled 6 melts of about 101 atoms (starting temperature 4300 to 4500 K) at 120 K/ps, with its pressure corrected to DFT's, to 45% of their starting temperature, and then to 300 K in a few ps. VASP, in r²SCAN+rVV10 without spin, then relaxed each glass's atoms and volume at 0 K. Springs kept the hot anions from pairing. So fast a quench leaves more disorder than a real glass has, and the composition may really crystallise or unmix.", "cell": "Number 3 of 6. One cell's values scatter about the glass's.", "atoms_in_the_cell": {"Al": 7, "B": 5, "O": 65, "P": 2, "Si": 21}, "structure": {"method": "A learned potential's quench, last relaxed in r²SCAN+rVV10 by our DFT code.", "cubic_cell_side_angstrom": 11.308, "positions_angstrom": {"Al": [[1.7, 11.0, 5.18], [7.03, 3.22, 2.47], [8.98, 1.7, 3.67], [7.08, 4.71, 6.92], [7.25, 8.9, 4.67], [1.43, 10.75, 0.72], [0.14, 2.65, 2.08]], "B": [[1.85, 3.98, 10.52], [8.24, 9.93, 8.05], [9.86, 8.01, 7.52], [3.19, 10.44, 7.41], [4.9, 8.3, 9.52]], "O": [[7.9, 6.37, 10.99], [4.8, 8.44, 8.18], [1.12, 0.16, 10.49], [1.83, 1.54, 8.24], [4.89, 0.33, 3.25], [3.15, 7.05, 1.08], [7.45, 4.64, 8.62], [0.33, 11.01, 2.03], [4.23, 2.53, 1.34], [10.65, 8.04, 8.65], [8.77, 8.84, 7.4], [2.69, 5.45, 7.07], [2.43, 4.32, 9.31], [3.41, 2.93, 6.8], [5.21, 4.66, 7.74], [0.61, 3.44, 10.45], [6.98, 10.24, 3.7], [5.78, 2.88, 9.8], [3.09, 10.68, 8.78], [7.8, 1.17, 10.33], [1.7, 1.46, 5.71], [7.03, 3.0, 0.78], [2.52, 4.26, 0.36], [9.41, 4.16, 10.79], [1.7, 9.1, 0.54], [8.55, 7.89, 4.42], [4.38, 9.09, 2.36], [10.43, 2.11, 0.78], [6.91, 3.29, 6.01], [9.34, 11.25, 3.11], [5.96, 4.39, 3.12], [3.29, 1.46, 10.42], [9.07, 10.83, 8.67], [5.52, 5.47, 10.35], [4.5, 4.85, 5.25], [10.89, 1.65, 3.46], [7.84, 1.62, 7.76], [3.31, 4.38, 2.93], [7.18, 1.57, 3.18], [3.24, 11.26, 1.29], [5.79, 7.12, 1.16], [6.89, 10.14, 7.96], [6.14, 8.0, 10.03], [9.22, 5.67, 1.72], [6.43, 0.77, 5.53], [4.53, 6.65, 3.35], [8.91, 1.64, 5.38], [2.63, 10.54, 3.81], [1.81, 2.32, 1.98], [7.72, 6.02, 6.07], [2.09, 10.25, 6.67], [5.6, 0.78, 0.15], [11.22, 4.26, 2.63], [8.75, 3.44, 3.05], [3.82, 8.44, 10.33], [1.01, 3.51, 7.1], [6.09, 8.69, 5.88], [10.08, 7.13, 6.5], [9.73, 5.56, 4.37], [10.02, 1.97, 9.37], [0.28, 5.65, 8.46], [0.08, 10.74, 4.54], [1.56, 7.17, 10.09], [10.49, 6.51, 10.8], [4.44, 10.53, 6.84]], "P": [[1.97, 2.3, 6.92], [10.84, 0.06, 3.27]], "Si": [[6.35, 6.74, 11.0], [4.09, 1.18, 0.48], [2.92, 3.43, 1.69], [1.55, 4.8, 8.03], [8.7, 1.08, 9.0], [6.58, 2.0, 10.94], [4.61, 5.05, 3.63], [10.4, 2.87, 10.68], [0.08, 6.89, 9.52], [6.35, 0.37, 3.95], [9.26, 5.64, 0.1], [9.01, 6.65, 5.34], [7.53, 1.83, 6.18], [6.01, 4.38, 9.26], [3.8, 10.55, 2.77], [5.61, 9.46, 7.19], [4.44, 7.5, 1.98], [3.95, 4.51, 6.69], [2.53, 7.94, 11.16], [2.29, 0.57, 9.49], [9.77, 4.79, 2.97]]}}, "density": {"method": "The volume that VASP's r²SCAN+rVV10 gave after the learned potential's quench.", "known_error": "It was 4% from the measured density (root mean square) in 45 oxide glasses and dense films.", "g_per_cm3": 2.22}, "thermal_conductivity": {"method": "Calculated by the harmonic theory of Allen and Feldman, in r²SCAN+rVV10 without spin, by our plane-wave PAW DFT code. That relaxed the cell's atoms again at its volume, to 0.003 eV/Å, and found its force constants by perturbation theory, at 500 eV and Γ. They were interpolated to 4×4×4 wavevectors, with the long-ranged forces of the Born charges. A mode's diffusivity sums its couplings to the others by the heat flux, and we gave that sum's delta function a Gaussian's standard deviation of 1.6 meV, which is four spacings of the lower half of the modes. The modes have Bose–Einstein statistics, and the structure is frozen at every temperature. Anharmonicity, the long free paths of sound waves, any electrons' heat and a film's interfaces are left out.", "known_error": "It usually reads low, and it failed its check on films. For about 55 bulk oxide glasses at room temperature, it gave a median 0.8 of the measured value, and 0.65 to 1.1 for eight in ten. About a quarter of those were measured as diffusivities, which we multiplied by our own heat capacities. For 19 oxide and nitride films the median was 0.8 too, but that range was 0.5 to 1.6, and it predicted the changes between one laboratory's films no better than assuming none. In–Zn and In–Ga–Zn oxides read 0.45 to 0.75, and no oxide of Hf or Zr could be checked. Other temperatures are nearly unchecked, and the cold values can be much lower still, as Si₃N₄'s was at 100 K.", "at_300_k_w_per_m_k": 0.795, "along_x_y_and_z_at_300_k_w_per_m_k": [0.726, 0.677, 0.982], "by_temperature_w_per_m_k": {"100 K": 0.385, "150 K": 0.54, "200 K": 0.651, "250 K": 0.733, "300 K": 0.795, "400 K": 0.881, "500 K": 0.936, "600 K": 0.972}}, "dielectric_response": {"method": "Perturbation theory in r²SCAN+rVV10 by our DFT code, on a shifted 2×2×2 mesh, with the ions' part from the harmonic modes at Γ. One soft mode can dominate that part in a cell.", "known_error": "These weren't themselves checked against measurements. In 356 oxide cells both constants were a median 2% above those of a method in VASP, whose static constant erred by about 25% against measured oxides. That one was 1.6 to 1.8 times too high for five of nine films with much La or Zr, and only 0.4 to 0.6 of the four highest measured constants, those of Nb₂O₅, SrTa₂O₆, LaLuO₃ and a bismuth borate.", "electronic_dielectric_constant": 2.18, "static_dielectric_constant": 3.97, "mean_born_charges_e": {"Al": 2.62, "B": 2.2, "O": -1.59, "P": 3.36, "Si": 3.19}}, "run_times": ["r²SCAN+rVV10 relaxation, perturbation theory with a field and Allen–Feldman sums in our DFT code (100 atoms): 426 s on 16 vCPUs (AMD EPYC)."]}